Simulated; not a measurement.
{"formula": "C6H26N4O10S2", "space_group": "P-1", "property": "orbital make-up of the electronic states", "method": {"name": "r²SCAN+rVV10, with Löwdin's projections of the states", "program": "our DFT code", "known_error": "In our tests on 61 crystals, our DFT code and VASP agreed within 0.05 eV on a centre and 1 point on a share nine times in ten, but another choice of orbitals often changes a share by 10 to 60% of itself, and typically moves a centre by 0.1 eV, or by 0.3 for an early metal's d and 0.7 for a metal's p."}, "notes": ["Our DFT code projects the states on free atoms' orbitals, made orthogonal by Löwdin's method, and our own script averages over energy, so counts and shares are approximate.", "A shell's centre is the mean energy of the middle 80% of its filled states, over all its element's atoms, and its marks are the means around their 10% and 90% points. Its count includes its share of the bonds, so a formally empty shell has one too.", "What a shell has below the lowest energy that is counted, as in the 2s bands of N, O and F, is left out, so its count can be short.", "Energies are from the valence-band top, and states are counted down to −12 eV. A shell may have gaps between its marks, so its centre is a mean and needn't be a level. Weight in a distant band can pull a mark far out, and the centre too.", "The shares of the highest filled and the lowest empty state are means over any states that are degenerate with them. Those within 0.3 eV can differ, since a flatter band nearby can outweigh that state.", "The remaining notes are on the crystal's structure and ground state.", "In a crystal of molecules, the gap in r²SCAN+rVV10 was typically 35 to 45% narrower than by G₀W₀ in our tests."], "caution": "Some of these results are doubtful; see the notes after them.", "values": {"filled_shells": {"C 2p": {"electrons_per_atom": 2.9, "centre_eV": -4.89, "lower_mark_eV": -8.5, "upper_mark_eV": -2.7}, "H 1s": {"electrons_per_atom": 0.6, "centre_eV": -5.74, "lower_mark_eV": -9.7, "upper_mark_eV": -2.9}, "O 2p": {"electrons_per_atom": 4.9, "centre_eV": -2.49, "lower_mark_eV": -6.6, "upper_mark_eV": -0.1}, "N 2p": {"electrons_per_atom": 3.8, "centre_eV": -6.63, "lower_mark_eV": -9.7, "upper_mark_eV": -2.8}, "S 3p": {"electrons_per_atom": 1.2, "centre_eV": -5.54, "lower_mark_eV": -6.7, "upper_mark_eV": -3.6}}, "shares_within_0.3_eV_of_the_valence_band_top_percent": {"O 2p": 96, "N 2p": 2, "H 1s": 1, "C 2p": 1, "the rest": 1}, "shares_within_0.3_eV_of_the_conduction_band_bottom_percent": {"H 1s": 45, "C 2p": 11, "O 2p": 2, "N 2p": 1, "the rest": 41}, "shares_of_the_highest_filled_state_percent": {"O 2p": 95, "N 2p": 2, "C 2p": 1, "H 1s": 1, "the rest": 1}, "shares_of_the_lowest_empty_state_percent": {"H 1s": 46, "C 2p": 11, "O 2p": 1, "N 2p": 1, "the rest": 41}}, "structure": {"cell": {"a": 7.253, "b": 7.184, "c": 8.232, "alpha": 88.49, "beta": 101.35, "gamma": 113.53}, "sites": [["C", "2i", 0.0067, 0.4558, 0.0848], ["C", "2i", 0.2237, 0.3287, 0.2889], ["C", "2i", 0.392, 0.2515, 0.31], ["H", "2i", 0.0258, 0.2661, 0.6023], ["H", "2i", 0.031, 0.5666, 0.1836], ["H", "2i", 0.0798, 0.2119, 0.3097], ["H", "2i", 0.1315, 0.6795, 0.9084], ["H", "2i", 0.1596, 0.283, 0.0293], ["H", "2i", 0.1768, 0.8336, 0.5317], ["H", "2i", 0.2691, 0.4591, 0.3752], ["H", "2i", 0.229, 0.9358, 0.2866], ["H", "2i", 0.2473, 0.0458, 0.1011], ["H", "2i", 0.3164, 0.5248, 0.1029], ["H", "2i", 0.4384, 0.2341, 0.4418], ["H", "2i", 0.454, 0.0241, 0.2205], ["H", "2i", 0.4748, 0.6415, 0.7341], ["O", "2i", 0.1214, 0.7629, 0.4216], ["O", "2i", 0.1344, 0.0946, 0.8909], ["O", "2i", 0.2821, 0.2974, 0.6714], ["O", "2i", 0.3005, 0.9689, 0.7208], ["O", "2i", 0.4965, 0.7473, 0.0809], ["N", "2i", 0.1844, 0.3971, 0.1176], ["N", "2i", 0.3234, 0.05, 0.2217], ["S", "2i", 0.3059, 0.156, 0.7984]], "relaxed_in": "r²SCAN+rVV10", "starting_structure": "a measured one from the Crystallography Open Database"}, "ground_state": {"method": "r²SCAN+rVV10", "program": "our DFT code", "energy_above_hull_meV_per_atom": 86, "magnetic_order": "none"}, "notes_on_the_results": {"notes": ["The rest of the states lies in shells that aren't named, such as most elements' outer s, or in no orbital, as between the atoms. At the conduction-band bottom it is so large that the named shells are a poor description."]}, "run_times": {"this_property": ["Our DFT code, r²SCAN+rVV10 single point with density of states (48 atoms, 48 k-points, 567-point k-mesh for the density of states): 2.5 min on 16 vCPUs (Intel Xeon)."]}}